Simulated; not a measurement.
{"material": "amorphous Zr₀.₆Ga₀.₄O₁.₈ on Si", "family": "amorphous insulators on silicon, germanium and other cubic channels", "design": {"channel": "Si", "host": "Zr", "guest": "Ga", "share": 0.4, "nitrogen": 0}, "what": "one periodic stack of amorphous Zr₀.₆Ga₀.₄O₁.₈ and Si(001), with two interfaces", "formula": "Ga16Zr24O88Si88", "method": "A stack is periodic, with two abrupt interfaces on Si(001), and has no native oxide, interlayer, hydrogen or fixed charge. The insulator has just enough extra anions to take the electrons of the faces' cut bonds. The insulator was melted and quenched between the faces by the learned potential PET-MAD, with every mass set to 25 u, under restraints that keep the channel whole, its back bonds free of anions, the anions apart and the film unpolarised. Then r²SCAN relaxed it for up to about eight steps at one k-point, with the channel's inner planes held, and lined up the two sides by the potentials at their atoms. The insulator's edges are medians over 6 cells of the glass alone, which PET-MAD quenched and r²SCAN relaxed. They are from PBE0 with 1/ε∞ of exact exchange, in one snapshot of PET-MAD's zero-point and 300 K vibrations. The channel's edges are HSE06's at r²SCAN's lattice, with the valence edge raised as spin–orbit coupling raises r²SCAN's. The code is our DFT code, but for the channel's lattice and spin–orbit shift and the glass's ε∞, which are VASP's.", "check_against_measurements": {"summary": "This method failed its check, against internal photoemission from one group on 12 channels and photoemission from seven groups on silicon. Between channels, a change in the insulator's conduction edge over the channel's valence edge was 0.68 eV off (root mean square), where 0.5 was allowed and predicting no change gives 0.70. A change of insulator was 0.69 eV off for electrons, against 0.64, and 0.87 for holes, against 0.92. Without silica, both were about twice as far off as predicting no change. Against internal photoemission, the conduction edges of insulators other than silica lay 0.5 eV too low on silicon, on average, and 0.5 eV too high on germanium. Barriers for holes were 0.7 eV too high on average, and Al₂O₃'s and HfO₂'s on silicon 0.9 to 2.3 eV too high. Nine of the alloy channels weren't compared, SiGe among them. The channel's gap, which the barrier for electrons subtracts, is unchecked, as are the density, the permittivity and the bonds.", "properties": {}}, "caveats": ["The potential feels no long-range field, and it sets where the ions near the interface end up, and so the interface's dipole. Melting eight pairs again in r²SCAN moved their mean barriers by up to 0.7 eV, and the standard errors leave that out.", "A stack has a gap if r²SCAN gives it over 0.3 eV at its one k-point. The others are averaged in, and the mean is unsound if they are the majority.", "By our own rule, a cell is partly crystallised if its cations' strongest Bragg peak is over half a perfect crystal's. Glassy ones have 0.15 to 0.4 of it, and some lie between.", "The hybrid's gaps of these glasses can miss those of real films by about 2 eV either way. Silica's is 9.9 eV against a measured 8.9 (Afanas'ev and Stesmans, 2000)."], "why_null": "On silicon, melts by this potential put the conduction edges of Al₂O₃, AlN and ZrO₂ 0.9 to 1.7 eV below those from internal photoemission, so such melts' barriers are left null where the cations are mostly Al or mostly Zr.", "against_photoemission": "This very pair wasn't compared. In the check's ZrO₂ on Si, the insulator's conduction edge over the channel's valence edge is 0.57 eV below the median of 3 series of measurements (whose values span 1.0 eV), and the barrier for holes is 0.30 eV above the median of 3 series of measurements (whose values span 0.6 eV). This design may miss by another amount.", "this_stack": {"electron_barrier_ev": null, "hole_barrier_ev": null, "r2scan_gap_at_one_k_point_ev": 0.864}, "mean_of_all_stacks": {"electron_barrier_ev": null, "hole_barrier_ev": null, "percent_with_a_gap": 100.0}, "partly_crystallised": false, "strongest_bragg_peak_of_the_cations": 0.292, "mean_atom_of_the_channel_faces": {"bonds_to_insulator_anions": 2.0, "bonds_to_insulator_cations": 0.0, "bonds_along_the_face": 0.0, "share_with_under_four_bonds": 0.0}, "largest_force_left_ev_angstrom": 0.123, "quench_ps": 14.7, "structure_from_learned_potential": {"lattice_angstrom": [[10.88, 0.0, 0.0], [0.0, 10.88, 0.0], [0.0, 0.0, 30.214]], "sites_fractional": [["Si", 0.9876, 0.9719, 0.4538], ["Si", 0.269, 0.2607, 0.4525], ["Si", 0.9858, 0.4737, 0.4498], ["Si", 0.274, 0.7562, 0.4509], ["Si", 0.4734, 0.972, 0.4531], ["Si", 0.7767, 0.2665, 0.4469], ["Si", 0.4775, 0.473, 0.4518], ["Si", 0.7703, 0.7717, 0.4537], ["Si", 0.1299, 0.3694, 0.4057], ["Si", 0.3744, 0.1193, 0.4069], ["Si", 0.1275, 0.8664, 0.4074], ["Si", 0.3799, 0.619, 0.405], ["Si", 0.6286, 0.3762, 0.4061], ["Si", 0.8861, 0.1199, 0.4062], ["Si", 0.6251, 0.874, 0.408], ["Si", 0.8742, 0.6231, 0.4085], ["Si", 0.003, 0.2483, 0.3601], ["Si", 0.247, 0.9978, 0.3613], ["Si", 0.0001, 0.7463, 0.3615], ["Si", 0.249, 0.5002, 0.3603], ["Si", 0.5011, 0.2471, 0.3617], ["Si", 0.7494, 0.001, 0.3619], ["Si", 0.5031, 0.7487, 0.361], ["Si", 0.7494, 0.5028, 0.3609], ["Si", 0.125, 0.125, 0.3151], ["Si", 0.375, 0.375, 0.3151], ["Si", 0.125, 0.625, 0.3151], ["Si", 0.375, 0.875, 0.3151], ["Si", 0.625, 0.125, 0.3151], ["Si", 0.875, 0.375, 0.3151], ["Si", 0.625, 0.625, 0.3151], ["Si", 0.875, 0.875, 0.3151], ["Si", 0.0, 0.0, 0.2701], ["Si", 0.25, 0.25, 0.2701], ["Si", 0.0, 0.5, 0.2701], ["Si", 0.25, 0.75, 0.2701], ["Si", 0.5, 0.0, 0.2701], ["Si", 0.75, 0.25, 0.2701], ["Si", 0.5, 0.5, 0.2701], ["Si", 0.75, 0.75, 0.2701], ["Si", 0.125, 0.375, 0.225], ["Si", 0.375, 0.125, 0.225], ["Si", 0.125, 0.875, 0.225], ["Si", 0.375, 0.625, 0.225], ["Si", 0.625, 0.375, 0.225], ["Si", 0.875, 0.125, 0.225], ["Si", 0.625, 0.875, 0.225], ["Si", 0.875, 0.625, 0.225], ["Si", 0.0, 0.25, 0.18], ["Si", 0.25, 0.0, 0.18], ["Si", 0.0, 0.75, 0.18], ["Si", 0.25, 0.5, 0.18], ["Si", 0.5, 0.25, 0.18], ["Si", 0.75, 0.0, 0.18], ["Si", 0.5, 0.75, 0.18], ["Si", 0.75, 0.5, 0.18], ["Si", 0.125, 0.125, 0.135], ["Si", 0.375, 0.375, 0.135], ["Si", 0.125, 0.625, 0.135], ["Si", 0.375, 0.875, 0.135], ["Si", 0.625, 0.125, 0.135], ["Si", 0.875, 0.375, 0.135], ["Si", 0.625, 0.625, 0.135], ["Si", 0.875, 0.875, 0.135], ["Si", 0.997, 0.9988, 0.0888], ["Si", 0.2499, 0.2534, 0.0882], ["Si", 0.9994, 0.498, 0.0892], ["Si", 0.2468, 0.753, 0.0885], ["Si", 0.4966, 0.0016, 0.0887], ["Si", 0.752, 0.2511, 0.0903], ["Si", 0.4952, 0.5012, 0.0907], ["Si", 0.7489, 0.7544, 0.089], ["Si", 0.1246, 0.3775, 0.0414], ["Si", 0.374, 0.1284, 0.0421], ["Si", 0.1173, 0.8737, 0.0415], ["Si", 0.3714, 0.6239, 0.0443], ["Si", 0.6233, 0.377, 0.0481], ["Si", 0.8718, 0.1253, 0.0438], ["Si", 0.6224, 0.8793, 0.0428], ["Si", 0.8718, 0.623, 0.0454], ["Si", 0.0206, 0.2247, 0.9993], ["Si", 0.2282, 0.0187, 0.9983], ["Si", 0.0064, 0.725, 0.997], ["Si", 0.2263, 0.5278, 0.9959], ["Si", 0.5201, 0.2447, 0.9999], ["Si", 0.7209, 0.0311, 0.9977], ["Si", 0.5166, 0.7284, 0.0006], ["Si", 0.7212, 0.5207, 0.0025], ["O", 0.6276, 0.9599, 0.694], ["O", 0.6489, 0.1892, 0.7234], ["O", 0.9714, 0.2629, 0.9508], ["Zr", 0.3449, 0.8443, 0.9089], ["O", 0.0696, 0.7211, 0.5762], ["O", 0.5786, 0.7844, 0.6054], ["O", 0.2536, 0.4481, 0.8559], ["O", 0.0482, 0.0133, 0.4996], ["O", 0.3277, 0.9011, 0.6399], ["O", 0.5781, 0.6712, 0.6836], ["O", 0.1371, 0.343, 0.7352], ["O", 0.4188, 0.3051, 0.7375], ["Ga", 0.2014, 0.0151, 0.8075], ["O", 0.3723, 0.8646, 0.4644], ["O", 0.7315, 0.426, 0.8031], ["O", 0.7142, 0.7222, 0.5005], ["O", 0.8429, 0.9591, 0.6415], ["O", 0.9344, 0.7548, 0.9514], ["Zr", 0.8849, 0.1224, 0.5988], ["O", 0.7774, 0.5533, 0.8691], ["O", 0.5629, 0.5363, 0.5906], ["Ga", 0.2009, 0.4884, 0.7077], ["O", 0.5611, 0.3017, 0.5567], ["O", 0.2239, 0.7243, 0.8896], ["O", 0.8002, 0.2955, 0.8823], ["O", 0.3216, 0.6607, 0.5895], ["O", 0.2813, 0.9088, 0.7644], ["Zr", 0.9126, 0.8506, 0.8097], ["Zr", 0.4366, 0.5958, 0.7357], ["Zr", 0.2317, 0.8894, 0.6978], ["O", 0.2577, 0.1432, 0.5832], ["O", 0.7961, 0.5102, 0.5631], ["O", 0.2715, 0.4908, 0.9454], ["O", 0.0335, 0.2456, 0.8251], ["Zr", 0.686, 0.3771, 0.6044], ["Ga", 0.8664, 0.6716, 0.9052], ["O", 0.0544, 0.5484, 0.6848], ["Ga", 0.1334, 0.1055, 0.539], ["O", 0.5659, 0.0327, 0.8841], ["O", 0.7731, 0.038, 0.559], ["Ga", 0.7073, 0.9456, 0.8983], ["O", 0.8183, 0.7115, 0.689], ["O", 0.7206, 0.7746, 0.8922], ["Zr", 0.1224, 0.5778, 0.8753], ["O", 0.8149, 0.7538, 0.5982], ["Ga", 0.6758, 0.4034, 0.862], ["O", 0.5426, 0.3187, 0.6473], ["O", 0.8581, 0.5039, 0.7352], ["Zr", 0.1836, 0.5986, 0.5511], ["O", 0.4526, 0.7733, 0.955], ["Ga", 0.3644, 0.0586, 0.6186], ["O", 0.7653, 0.4622, 0.9561], ["O", 0.3761, 0.3645, 0.4635], ["Zr", 0.8758, 0.5594, 0.8024], ["Zr", 0.6896, 0.6641, 0.5616], ["O", 0.2297, 0.6832, 0.4945], ["Zr", 0.1694, 0.3524, 0.804], ["O", 0.348, 0.2351, 0.8886], ["Zr", 0.6885, 0.0201, 0.7581], ["O", 0.7027, 0.1971, 0.4849], ["O", 0.3281, 0.9712, 0.8489], ["Zr", 0.622, 0.6742, 0.8476], ["O", 0.81, 0.2788, 0.5641], ["O", 0.4784, 0.7895, 0.8635], ["O", 0.0774, 0.4573, 0.5847], ["Ga", 0.9777, 0.6908, 0.7095], ["O", 0.2084, 0.2095, 0.4969], ["O", 0.4058, 0.1305, 0.6772], ["Zr", 0.4468, 0.8709, 0.803], ["Ga", 0.3976, 0.3375, 0.6753], ["O", 0.0704, 0.8139, 0.6769], ["Ga", 0.8871, 0.3856, 0.9271], ["O", 0.9746, 0.2669, 0.6671], ["O", 0.59, 0.4809, 0.7348], ["O", 0.9879, 0.516, 0.9132], ["O", 0.6187, 0.1378, 0.9857], ["O", 0.0396, 0.2339, 0.5662], ["Zr", 0.6241, 0.1274, 0.5387], ["O", 0.5271, 0.0671, 0.6011], ["O", 0.7519, 0.1725, 0.7965], ["Zr", 0.5977, 0.1317, 0.6613], ["O", 0.8764, 0.8738, 0.4647], ["Ga", 0.9277, 0.422, 0.6852], ["O", 0.7722, 0.9819, 0.9514], ["O", 0.5172, 0.0254, 0.5006], ["O", 0.0492, 0.4943, 0.817], ["O", 0.9697, 0.701, 0.8545], ["O", 0.7613, 0.7044, 0.8024], ["Zr", 0.9414, 0.4009, 0.5448], ["Ga", 0.1941, 0.3163, 0.5909], ["Zr", 0.6093, 0.3163, 0.7687], ["O", 0.4924, 0.6909, 0.7882], ["O", 0.0391, 0.0011, 0.59], ["O", 0.5401, 0.5071, 0.876], ["O", 0.5468, 0.2903, 0.8329], ["Ga", 0.4633, 0.4402, 0.5501], ["O", 0.2647, 0.1726, 0.7959], ["Ga", 0.7139, 0.5664, 0.7013], ["O", 0.5156, 0.525, 0.5006], ["Zr", 0.4508, 0.1346, 0.8512], ["O", 0.7446, 0.2052, 0.6346], ["O", 0.0466, 0.9771, 0.8175], ["Zr", 0.7114, 0.8299, 0.6533], ["Zr", 0.8788, 0.1616, 0.842], ["O", 0.1259, 0.1237, 0.9879], ["O", 0.9873, 0.7138, 0.7683], ["O", 0.4784, 0.0681, 0.779], ["Zr", 0.3934, 0.4042, 0.9059], ["O", 0.2992, 0.4249, 0.5602], ["O", 0.278, 0.528, 0.7609], ["Zr", 0.9848, 0.8408, 0.6125], ["O", 0.8825, 0.366, 0.4705], ["O", 0.2745, 0.9653, 0.9511], ["Ga", 0.1224, 0.2237, 0.6905], ["O", 0.3439, 0.7384, 0.7007], ["O", 0.8486, 0.9424, 0.7572], ["Ga", 0.357, 0.1432, 0.7412], ["O", 0.3551, 0.5087, 0.676], ["O", 0.0382, 0.5112, 0.4994], ["O", 0.832, 0.9855, 0.8572], ["O", 0.233, 0.3102, 0.6528], ["O", 0.6208, 0.6255, 0.9873], ["O", 0.1237, 0.6344, 0.9855], ["O", 0.6241, 0.8982, 0.8015], ["Zr", 0.4284, 0.7084, 0.6362], ["O", 0.1937, 0.0806, 0.7105], ["O", 0.4811, 0.3265, 0.9571], ["O", 0.7801, 0.4643, 0.6564]]}, "structure_after_r2scan": {"lattice_angstrom": [[10.88, 0.0, 0.0], [0.0, 10.88, 0.0], [0.0, 0.0, 30.214]], "sites_fractional": [["Si", 0.9901, 0.9767, 0.4527], ["Si", 0.2731, 0.2678, 0.452], ["Si", 0.9872, 0.4771, 0.449], ["Si", 0.2756, 0.7605, 0.4495], ["Si", 0.4738, 0.9741, 0.4517], ["Si", 0.7779, 0.2693, 0.446], ["Si", 0.4818, 0.4779, 0.4509], ["Si", 0.7752, 0.7771, 0.4522], ["Si", 0.1318, 0.3733, 0.4056], ["Si", 0.3754, 0.123, 0.4071], ["Si", 0.1283, 0.8697, 0.4071], ["Si", 0.3815, 0.6221, 0.4049], ["Si", 0.6304, 0.379, 0.4057], ["Si", 0.887, 0.1226, 0.406], ["Si", 0.6269, 0.8768, 0.4078], ["Si", 0.8756, 0.6259, 0.4083], ["Si", 0.0046, 0.2501, 0.3599], ["Si", 0.2486, 0.0002, 0.361], ["Si", 0.0018, 0.7484, 0.3611], ["Si", 0.2512, 0.5023, 0.3599], ["Si", 0.5023, 0.2489, 0.3614], ["Si", 0.7512, 0.0028, 0.3614], ["Si", 0.5051, 0.7506, 0.3606], ["Si", 0.7512, 0.5044, 0.3604], ["Si", 0.125, 0.125, 0.3151], ["Si", 0.375, 0.375, 0.3151], ["Si", 0.125, 0.625, 0.3151], ["Si", 0.375, 0.875, 0.3151], ["Si", 0.625, 0.125, 0.3151], ["Si", 0.875, 0.375, 0.3151], ["Si", 0.625, 0.625, 0.3151], ["Si", 0.875, 0.875, 0.3151], ["Si", 0.0, 0.0, 0.2701], ["Si", 0.25, 0.25, 0.2701], ["Si", 0.0, 0.5, 0.2701], ["Si", 0.25, 0.75, 0.2701], ["Si", 0.5, 0.0, 0.2701], ["Si", 0.75, 0.25, 0.2701], ["Si", 0.5, 0.5, 0.2701], ["Si", 0.75, 0.75, 0.2701], ["Si", 0.125, 0.375, 0.225], ["Si", 0.375, 0.125, 0.225], ["Si", 0.125, 0.875, 0.225], ["Si", 0.375, 0.625, 0.225], ["Si", 0.625, 0.375, 0.225], ["Si", 0.875, 0.125, 0.225], ["Si", 0.625, 0.875, 0.225], ["Si", 0.875, 0.625, 0.225], ["Si", 0.0, 0.25, 0.18], ["Si", 0.25, 0.0, 0.18], ["Si", 0.0, 0.75, 0.18], ["Si", 0.25, 0.5, 0.18], ["Si", 0.5, 0.25, 0.18], ["Si", 0.75, 0.0, 0.18], ["Si", 0.5, 0.75, 0.18], ["Si", 0.75, 0.5, 0.18], ["Si", 0.125, 0.125, 0.135], ["Si", 0.375, 0.375, 0.135], ["Si", 0.125, 0.625, 0.135], ["Si", 0.375, 0.875, 0.135], ["Si", 0.625, 0.125, 0.135], ["Si", 0.875, 0.375, 0.135], ["Si", 0.625, 0.625, 0.135], ["Si", 0.875, 0.875, 0.135], ["Si", 0.997, 0.999, 0.0889], ["Si", 0.2493, 0.2528, 0.0883], ["Si", 0.9992, 0.498, 0.0893], ["Si", 0.246, 0.7525, 0.0883], ["Si", 0.4961, 0.0023, 0.0889], ["Si", 0.7524, 0.2508, 0.0906], ["Si", 0.4943, 0.5018, 0.091], ["Si", 0.7475, 0.7557, 0.0893], ["Si", 0.1228, 0.3756, 0.0411], ["Si", 0.3727, 0.1276, 0.0422], ["Si", 0.117, 0.8738, 0.0414], ["Si", 0.3695, 0.6225, 0.0439], ["Si", 0.6231, 0.3774, 0.0491], ["Si", 0.8711, 0.1247, 0.0436], ["Si", 0.621, 0.8809, 0.0425], ["Si", 0.871, 0.624, 0.0463], ["Si", 0.0205, 0.2216, 0.9992], ["Si", 0.2283, 0.0174, 0.9984], ["Si", 0.0052, 0.7251, 0.9981], ["Si", 0.2229, 0.5265, 0.9962], ["Si", 0.5188, 0.246, 0.0019], ["Si", 0.7187, 0.0336, 0.998], ["Si", 0.5151, 0.7284, 0.0018], ["Si", 0.7201, 0.5221, 0.0044], ["O", 0.6366, 0.9587, 0.6926], ["O", 0.6555, 0.1886, 0.7224], ["O", 0.9689, 0.2593, 0.9506], ["Zr", 0.3456, 0.841, 0.9093], ["O", 0.0638, 0.7232, 0.573], ["O", 0.5833, 0.7764, 0.605], ["O", 0.2529, 0.4397, 0.8565], ["O", 0.0505, 0.0218, 0.4986], ["O", 0.2963, 0.9369, 0.6382], ["O", 0.5967, 0.6676, 0.6828], ["O", 0.1477, 0.3432, 0.7397], ["O", 0.4237, 0.3067, 0.7389], ["Ga", 0.2133, 0.0057, 0.8059], ["O", 0.3728, 0.8681, 0.4649], ["O", 0.7361, 0.4231, 0.8037], ["O", 0.7201, 0.7272, 0.4996], ["O", 0.8476, 0.9566, 0.6401], ["O", 0.9336, 0.7534, 0.952], ["Zr", 0.8861, 0.1191, 0.5965], ["O", 0.778, 0.5516, 0.8692], ["O", 0.5577, 0.5372, 0.5907], ["Ga", 0.2105, 0.4806, 0.7045], ["O", 0.5614, 0.3041, 0.5569], ["O", 0.226, 0.7195, 0.8892], ["O", 0.7929, 0.2958, 0.8851], ["O", 0.3147, 0.6751, 0.5892], ["O", 0.298, 0.9035, 0.7629], ["Zr", 0.9208, 0.8451, 0.8099], ["Zr", 0.4491, 0.6068, 0.7327], ["Zr", 0.2434, 0.8839, 0.6952], ["O", 0.2549, 0.164, 0.5836], ["O", 0.7936, 0.5102, 0.5627], ["O", 0.2622, 0.4905, 0.9441], ["O", 0.0308, 0.2274, 0.8283], ["Zr", 0.69, 0.3758, 0.6042], ["Ga", 0.8695, 0.6673, 0.906], ["O", 0.0611, 0.5427, 0.6846], ["Ga", 0.1345, 0.1168, 0.5371], ["O", 0.5759, 0.0332, 0.8803], ["O", 0.7707, 0.0376, 0.5581], ["Ga", 0.7123, 0.943, 0.8981], ["O", 0.8297, 0.7087, 0.6887], ["O", 0.7249, 0.7732, 0.8919], ["Zr", 0.1258, 0.5713, 0.878], ["O", 0.8187, 0.7532, 0.5977], ["Ga", 0.6748, 0.4032, 0.8619], ["O", 0.5551, 0.3204, 0.648], ["O", 0.8635, 0.4958, 0.7355], ["Zr", 0.1819, 0.605, 0.5491], ["O", 0.4523, 0.7699, 0.9551], ["Ga", 0.3627, 0.0773, 0.6176], ["O", 0.764, 0.4663, 0.9572], ["O", 0.3812, 0.3701, 0.4662], ["Zr", 0.8795, 0.5559, 0.8027], ["Zr", 0.6936, 0.6674, 0.5595], ["O", 0.2315, 0.6872, 0.4936], ["Zr", 0.1631, 0.3375, 0.8084], ["O", 0.3577, 0.2341, 0.8901], ["Zr", 0.6972, 0.0192, 0.757], ["O", 0.7047, 0.2029, 0.4852], ["O", 0.3359, 0.9687, 0.8492], ["Zr", 0.6256, 0.6723, 0.8478], ["O", 0.8096, 0.2792, 0.5638], ["O", 0.4837, 0.7883, 0.864], ["O", 0.0762, 0.4598, 0.5844], ["Ga", 0.9886, 0.6879, 0.7091], ["O", 0.2134, 0.2201, 0.4974], ["O", 0.4127, 0.1456, 0.6759], ["Zr", 0.4561, 0.8711, 0.8036], ["Ga", 0.4097, 0.3345, 0.6762], ["O", 0.078, 0.8089, 0.6764], ["Ga", 0.8842, 0.3853, 0.9297], ["O", 0.9827, 0.2633, 0.6707], ["O", 0.5962, 0.4809, 0.7346], ["O", 0.9864, 0.514, 0.9148], ["O", 0.6181, 0.142, 0.9851], ["O", 0.0353, 0.2375, 0.5654], ["Zr", 0.6234, 0.1294, 0.5369], ["O", 0.5258, 0.0738, 0.6005], ["O", 0.7517, 0.17, 0.7973], ["Zr", 0.6055, 0.1287, 0.6603], ["O", 0.8801, 0.8785, 0.4655], ["Ga", 0.9339, 0.4192, 0.6848], ["O", 0.7711, 0.9855, 0.9512], ["O", 0.5176, 0.0273, 0.4996], ["O", 0.0467, 0.4821, 0.8202], ["O", 0.9719, 0.6947, 0.8549], ["O", 0.7646, 0.7002, 0.8023], ["Zr", 0.9398, 0.4023, 0.5433], ["Ga", 0.1924, 0.3281, 0.5923], ["Zr", 0.6136, 0.3151, 0.768], ["O", 0.4999, 0.6915, 0.7879], ["O", 0.0415, 0.0036, 0.5887], ["O", 0.5401, 0.5056, 0.8761], ["O", 0.5489, 0.2904, 0.8314], ["Ga", 0.4622, 0.4367, 0.5462], ["O", 0.2717, 0.1677, 0.7993], ["Ga", 0.7255, 0.5621, 0.7018], ["O", 0.5228, 0.5296, 0.5003], ["Zr", 0.4541, 0.1352, 0.8505], ["O", 0.7521, 0.2048, 0.6352], ["O", 0.0658, 0.9486, 0.8155], ["Zr", 0.7164, 0.8221, 0.6526], ["Zr", 0.8689, 0.1621, 0.8458], ["O", 0.126, 0.1219, 0.9862], ["O", 0.9903, 0.7045, 0.7683], ["O", 0.4849, 0.0689, 0.778], ["Zr", 0.394, 0.4047, 0.9078], ["O", 0.3013, 0.4352, 0.5622], ["O", 0.2849, 0.5521, 0.7522], ["Zr", 0.9914, 0.8432, 0.6123], ["O", 0.8843, 0.3685, 0.4705], ["O", 0.2762, 0.9629, 0.9511], ["Ga", 0.13, 0.2242, 0.6947], ["O", 0.3683, 0.7447, 0.6912], ["O", 0.8571, 0.9428, 0.758], ["Ga", 0.3618, 0.1448, 0.7423], ["O", 0.377, 0.5075, 0.6724], ["O", 0.0393, 0.514, 0.4992], ["O", 0.8416, 0.9827, 0.8579], ["O", 0.2334, 0.3262, 0.6571], ["O", 0.6204, 0.6267, 0.9886], ["O", 0.1217, 0.634, 0.9859], ["O", 0.6328, 0.8966, 0.7997], ["Zr", 0.4464, 0.6637, 0.6301], ["O", 0.2067, 0.0846, 0.7149], ["O", 0.4765, 0.3328, 0.96], ["O", 0.7886, 0.4622, 0.6553]]}, "definitions": "The barrier for holes is the channel's valence edge less the insulator's, and that for electrons is the insulator's conduction edge less the channel's. By our own rule, the glass's valence edge passes over one filled level for every 20 anions, which in oxides usually puts it 0.2 to 0.7 eV under the highest, and with nitrogen can put it further. Its conduction edge passes over up to as many empty levels that are spread over fewer than ten atoms.", "run_times": ["r²SCAN and HSE06 on the channel's crystal in our DFT code (8 atoms): 26 s on 16 vCPUs (Intel Xeon).", "melt, quench and vibrations of the glass with PET-MAD, 6 runs (112 atoms): 2,018 to 3,136 s each on 4 vCPUs (AMD EPYC).", "r²SCAN relaxation of the glass in our DFT code, 6 runs (112 atoms): 100 to 1,210 s each on 16 vCPUs (AMD EPYC, Intel Xeon).", "levels of the glass in our DFT code, once with HSE06 and twice with dielectric-dependent PBE0, 6 runs (112 atoms): 332 to 694 s each on 16 vCPUs (AMD EPYC, Intel Xeon).", "melt and quench of the insulator on the channel with PET-MAD, 10 runs (216 atoms): 695 to 1,770 s each on 16 vCPUs (AMD EPYC, Intel Xeon).", "r²SCAN relaxation of the stack in our DFT code, 10 runs (216 atoms): 104 to 413 s each on 16 vCPUs (AMD EPYC, Intel Xeon)."]}